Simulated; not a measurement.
{"formula": "C16H6O8Pb2", "space_group": "C2/m", "property": "infrared spectrum", "method": {"name": "r²SCAN+rVV10, from the harmonic vibrations at Γ and the Born charges, with the response to a field in r²SCAN", "program": "dft", "known_error": "In our tests of r²SCAN on 200 measured infrared and Raman lines of 41 crystals, half of the frequencies were within 1.6% and nine in ten within 7%, soft ones worst, but no intensity was compared with a measurement."}, "notes": ["By symmetry, the optical modes are 25Ag + 23Bg, seen in Raman spectra alone; and 21Au + 24Bu, seen in infrared spectra alone.", "Only a few kinds of bond are examined in naming a mode's motion, so it may also stretch others.", "The lines are at their harmonic, transverse frequencies. Stability away from Γ wasn't calculated. Intensities are areas, averaged over directions and for a mole of the formula as it's written. A relative one has the largest as 100, and is null where symmetry forbids the line. Brackets give the direction of the field that is absorbed. Only the main shares of the kinetic energy are given.", "Harmonic stretches of bonds to H lie several per cent above the real ones.", "The values leave out spin–orbit coupling.", "The remaining notes are on the crystal's structure and ground state.", "The gap in r²SCAN+rVV10 is typically 20 to 30% too narrow, by our tests."], "values": {"infrared_active_lines": 45, "strongest_line_cm-1": 1518, "its_intensity_km_per_mol": 4282, "total_intensity_km_per_mol": 13802, "highest_polar_longitudinal_frequency_cm-1": 3215, "lines": [{"frequency_cm-1": 44, "symmetry": "Bg", "relative_intensity": null, "raman_active": true, "kinetic_energy": "Pb 68%, O 21%"}, {"frequency_cm-1": 68, "symmetry": "Bu (⊥ b)", "relative_intensity": 2, "raman_active": false, "kinetic_energy": "C 53%, Pb 40%"}, {"frequency_cm-1": 74, "symmetry": "Bg", "relative_intensity": null, "raman_active": true, "kinetic_energy": "Pb 84%"}, {"frequency_cm-1": 80, "symmetry": "Ag", "relative_intensity": null, "raman_active": true, "kinetic_energy": "Pb 92%"}, {"frequency_cm-1": 90, "symmetry": "Bu (⊥ b)", "relative_intensity": 4, "raman_active": false, "kinetic_energy": "Pb 40%, O 37%, C 23%"}, {"frequency_cm-1": 90, "symmetry": "Bg", "relative_intensity": null, "raman_active": true, "kinetic_energy": "Pb 36%, O 36%, C 27%", "motion": "turns C₁₆H₆O₈ groups"}, {"frequency_cm-1": 108, "symmetry": "Au (∥ b)", "relative_intensity": 0, "raman_active": false, "kinetic_energy": "O 60%, C 33%", "motion": "bends C₁₆H₆O₈ groups"}, {"frequency_cm-1": 125, "symmetry": "Bg", "relative_intensity": null, "raman_active": true, "kinetic_energy": "O 61%, C 31%", "motion": "turns C₁₆H₆O₈ groups"}, {"frequency_cm-1": 141, "symmetry": "Ag", "relative_intensity": null, "raman_active": true, "kinetic_energy": "O 73%, C 26%", "motion": "turns C₁₆H₆O₈ groups"}, {"frequency_cm-1": 143, "symmetry": "Bu (⊥ b)", "relative_intensity": 9, "raman_active": false, "kinetic_energy": "O 59%, C 36%", "motion": "bends C₁₆H₆O₈ groups"}, {"frequency_cm-1": 150, "symmetry": "Au (∥ b)", "relative_intensity": 0, "raman_active": false, "kinetic_energy": "O 71%, C 22%", "motion": "bends C₁₆H₆O₈ groups"}, {"frequency_cm-1": 168, "symmetry": "Au (∥ b)", "relative_intensity": 4, "raman_active": false, "kinetic_energy": "O 40%, Pb 30%, C 29%"}, {"frequency_cm-1": 168, "symmetry": "Ag", "relative_intensity": null, "raman_active": true, "kinetic_energy": "O 65%, C 34%", "motion": "bends C₁₆H₆O₈ groups"}, {"frequency_cm-1": 168, "symmetry": "Bu (⊥ b)", "relative_intensity": 0, "raman_active": false, "kinetic_energy": "O 91%", "motion": "bends C₁₆H₆O₈ groups"}, {"frequency_cm-1": 171, "symmetry": "Bg", "relative_intensity": null, "raman_active": true, "kinetic_energy": "O 60%, C 36%", "motion": "bends C₁₆H₆O₈ groups"}, {"frequency_cm-1": 184, "symmetry": "Ag", "relative_intensity": null, "raman_active": true, "kinetic_energy": "O 67%, C 30%", "motion": "bends C₁₆H₆O₈ groups"}, {"frequency_cm-1": 196, "symmetry": "Au (∥ b)", "relative_intensity": 0, "raman_active": false, "kinetic_energy": "C 46%, O 45%", "motion": "bends C₁₆H₆O₈ groups"}, {"frequency_cm-1": 212, "symmetry": "Bg", "relative_intensity": null, "raman_active": true, "kinetic_energy": "O 90%", "motion": "bends C₁₆H₆O₈ groups"}, {"frequency_cm-1": 213, "symmetry": "Bu (⊥ b)", "relative_intensity": 0, "raman_active": false, "kinetic_energy": "C 71%, O 19%", "motion": "bends C₁₆H₆O₈ groups"}, {"frequency_cm-1": 225, "symmetry": "Bu (⊥ b)", "relative_intensity": 0, "raman_active": false, "kinetic_energy": "C 48%, O 44%", "motion": "bends C₁₆H₆O₈ groups"}, {"frequency_cm-1": 232, "symmetry": "Ag", "relative_intensity": null, "raman_active": true, "kinetic_energy": "O 64%, C 35%", "motion": "bends C₁₆H₆O₈ groups"}, {"frequency_cm-1": 235, "symmetry": "Bg", "relative_intensity": null, "raman_active": true, "kinetic_energy": "C 59%, O 29%", "motion": "bends C₁₆H₆O₈ groups"}, {"frequency_cm-1": 273, "symmetry": "Au (∥ b)", "relative_intensity": 0, "raman_active": false, "kinetic_energy": "O 56%, C 35%", "motion": "bends C₁₆H₆O₈ groups"}, {"frequency_cm-1": 301, "symmetry": "Ag", "relative_intensity": null, "raman_active": true, "kinetic_energy": "C 80%, H 19%", "motion": "bends C₁₆H₆O₈ groups"}, {"frequency_cm-1": 329, "symmetry": "Au (∥ b)", "relative_intensity": 0, "raman_active": false, "kinetic_energy": "C 54%, O 40%", "motion": "bends C₁₆H₆O₈ groups"}, {"frequency_cm-1": 344, "symmetry": "Ag", "relative_intensity": null, "raman_active": true, "kinetic_energy": "C 66%, O 28%", "motion": "bends C₁₆H₆O₈ groups"}, {"frequency_cm-1": 372, "symmetry": "Bu (⊥ b)", "relative_intensity": 0, "raman_active": false, "kinetic_energy": "O 74%, C 24%", "motion": "bends C₁₆H₆O₈ groups"}, {"frequency_cm-1": 387, "symmetry": "Ag", "relative_intensity": null, "raman_active": true, "kinetic_energy": "O 71%, C 27%", "motion": "bends C₁₆H₆O₈ groups"}, {"frequency_cm-1": 427, "symmetry": "Bg", "relative_intensity": null, "raman_active": true, "kinetic_energy": "O 59%, C 36%", "motion": "bends C₁₆H₆O₈ groups"}, {"frequency_cm-1": 447, "symmetry": "Bg", "relative_intensity": null, "raman_active": true, "kinetic_energy": "C 69%, O 22%", "motion": "bends C₁₆H₆O₈ groups"}, {"frequency_cm-1": 448, "symmetry": "Au (∥ b)", "relative_intensity": 0, "raman_active": false, "kinetic_energy": "C 77%", "motion": "bends C₁₆H₆O₈ groups"}, {"frequency_cm-1": 462, "symmetry": "Au (∥ b)", "relative_intensity": 3, "raman_active": false, "kinetic_energy": "O 52%, C 42%", "motion": "bends C₁₆H₆O₈ groups"}, {"frequency_cm-1": 478, "symmetry": "Bu (⊥ b)", "relative_intensity": 1, "raman_active": false, "kinetic_energy": "C 77%", "motion": "bends C₁₆H₆O₈ groups"}, {"frequency_cm-1": 484, "symmetry": "Bg", "relative_intensity": null, "raman_active": true, "kinetic_energy": "C 79%", "motion": "bends C₁₆H₆O₈ groups"}, {"frequency_cm-1": 555, "symmetry": "Ag", "relative_intensity": null, "raman_active": true, "kinetic_energy": "C 50%, O 46%", "motion": "bends C₁₆H₆O₈ groups"}, {"frequency_cm-1": 557, "symmetry": "Bu (⊥ b)", "relative_intensity": 5, "raman_active": false, "kinetic_energy": "O 57%, C 40%", "motion": "bends C₁₆H₆O₈ groups"}, {"frequency_cm-1": 622, "symmetry": "Au (∥ b)", "relative_intensity": 0, "raman_active": false, "kinetic_energy": "C 55%, O 37%", "motion": "bends C₁₆H₆O₈ groups"}, {"frequency_cm-1": 624, "symmetry": "Ag", "relative_intensity": null, "raman_active": true, "kinetic_energy": "C 80%", "motion": "bends C₁₆H₆O₈ groups"}, {"frequency_cm-1": 632, "symmetry": "Bg", "relative_intensity": null, "raman_active": true, "kinetic_energy": "C 57%, O 30%", "motion": "bends C₁₆H₆O₈ groups"}, {"frequency_cm-1": 660, "symmetry": "Bu (⊥ b)", "relative_intensity": 5, "raman_active": false, "kinetic_energy": "C 83%", "motion": "bends C₁₆H₆O₈ groups"}, {"frequency_cm-1": 691, "symmetry": "Ag", "relative_intensity": null, "raman_active": true, "kinetic_energy": "C 54%, H 46%", "motion": "bends C₁₆H₆O₈ groups"}, {"frequency_cm-1": 699, "symmetry": "Bu (⊥ b)", "relative_intensity": 0, "raman_active": false, "kinetic_energy": "C 74%, H 24%", "motion": "bends C₁₆H₆O₈ groups"}, {"frequency_cm-1": 720, "symmetry": "Bg", "relative_intensity": null, "raman_active": true, "kinetic_energy": "O 50%, C 49%", "motion": "bends C₁₆H₆O₈ groups"}, {"frequency_cm-1": 730, "symmetry": "Au (∥ b)", "relative_intensity": 5, "raman_active": false, "kinetic_energy": "C 50%, O 48%", "motion": "bends C₁₆H₆O₈ groups"}, {"frequency_cm-1": 774, "symmetry": "Bu (⊥ b)", "relative_intensity": 6, "raman_active": false, "kinetic_energy": "C 69%, H 20%", "motion": "bends C₁₆H₆O₈ groups"}, {"frequency_cm-1": 785, "symmetry": "Ag", "relative_intensity": null, "raman_active": true, "kinetic_energy": "O 57%, C 43%", "motion": "bends C₁₆H₆O₈ groups"}, {"frequency_cm-1": 797, "symmetry": "Ag", "relative_intensity": null, "raman_active": true, "kinetic_energy": "C 78%", "motion": "bends C₁₆H₆O₈ groups"}, {"frequency_cm-1": 807, "symmetry": "Bg", "relative_intensity": null, "raman_active": true, "kinetic_energy": "C 82%", "motion": "bends C₁₆H₆O₈ groups"}, {"frequency_cm-1": 818, "symmetry": "Au (∥ b)", "relative_intensity": 0, "raman_active": false, "kinetic_energy": "C 79%", "motion": "bends C₁₆H₆O₈ groups"}, {"frequency_cm-1": 819, "symmetry": "Bu (⊥ b)", "relative_intensity": 2, "raman_active": false, "kinetic_energy": "O 60%, C 40%", "motion": "bends C₁₆H₆O₈ groups"}, {"frequency_cm-1": 916, "symmetry": "Bu (⊥ b)", "relative_intensity": 0, "raman_active": false, "kinetic_energy": "H 58%, C 41%", "motion": "bends C₁₆H₆O₈ groups"}, {"frequency_cm-1": 924, "symmetry": "Ag", "relative_intensity": null, "raman_active": true, "kinetic_energy": "C 55%, H 44%", "motion": "bends C₁₆H₆O₈ groups"}, {"frequency_cm-1": 924, "symmetry": "Au (∥ b)", "relative_intensity": 0, "raman_active": false, "kinetic_energy": "H 60%, C 40%", "motion": "bends C₁₆H₆O₈ groups"}, {"frequency_cm-1": 945, "symmetry": "Bg", "relative_intensity": null, "raman_active": true, "kinetic_energy": "H 55%, C 37%", "motion": "bends C₁₆H₆O₈ groups"}, {"frequency_cm-1": 950, "symmetry": "Au (∥ b)", "relative_intensity": 0, "raman_active": false, "kinetic_energy": "C 57%, O 40%", "motion": "stretches C–C"}, {"frequency_cm-1": 951, "symmetry": "Bg", "relative_intensity": null, "raman_active": true, "kinetic_energy": "C 53%, O 32%, H 15%", "motion": "stretches C–C"}, {"frequency_cm-1": 953, "symmetry": "Ag", "relative_intensity": null, "raman_active": true, "kinetic_energy": "C 74%, O 20%", "motion": "stretches C–C"}, {"frequency_cm-1": 970, "symmetry": "Bu (⊥ b)", "relative_intensity": 0, "raman_active": false, "kinetic_energy": "H 67%, C 32%", "motion": "bends C₁₆H₆O₈ groups"}, {"frequency_cm-1": 971, "symmetry": "Ag", "relative_intensity": null, "raman_active": true, "kinetic_energy": "H 68%, C 31%", "motion": "bends C₁₆H₆O₈ groups"}, {"frequency_cm-1": 1010, "symmetry": "Bu (⊥ b)", "relative_intensity": 0, "raman_active": false, "kinetic_energy": "C 91%", "motion": "stretches C–C"}, {"frequency_cm-1": 1022, "symmetry": "Ag", "relative_intensity": null, "raman_active": true, "kinetic_energy": "C 90%", "motion": "stretches C–C"}, {"frequency_cm-1": 1092, "symmetry": "Bu (⊥ b)", "relative_intensity": 2, "raman_active": false, "kinetic_energy": "H 62%, C 37%", "motion": "bends C₁₆H₆O₈ groups"}, {"frequency_cm-1": 1129, "symmetry": "Bg", "relative_intensity": null, "raman_active": true, "kinetic_energy": "H 70%, C 25%", "motion": "bends C₁₆H₆O₈ groups"}, {"frequency_cm-1": 1150, "symmetry": "Au (∥ b)", "relative_intensity": 1, "raman_active": false, "kinetic_energy": "H 64%, C 30%", "motion": "bends C₁₆H₆O₈ groups"}, {"frequency_cm-1": 1183, "symmetry": "Ag", "relative_intensity": null, "raman_active": true, "kinetic_energy": "H 53%, C 39%"}, {"frequency_cm-1": 1195, "symmetry": "Bu (⊥ b)", "relative_intensity": 0, "raman_active": false, "kinetic_energy": "C 71%, O 23%", "motion": "stretches C–C"}, {"frequency_cm-1": 1267, "symmetry": "Bg", "relative_intensity": null, "raman_active": true, "kinetic_energy": "H 80%, C 20%", "motion": "bends C₁₆H₆O₈ groups"}, {"frequency_cm-1": 1292, "symmetry": "Au (∥ b)", "relative_intensity": 4, "raman_active": false, "kinetic_energy": "H 70%, C 29%", "motion": "bends C₁₆H₆O₈ groups"}, {"frequency_cm-1": 1301, "symmetry": "Ag", "relative_intensity": null, "raman_active": true, "kinetic_energy": "C 77%", "motion": "stretches C–C"}, {"frequency_cm-1": 1348, "symmetry": "Au (∥ b)", "relative_intensity": 20, "raman_active": false, "kinetic_energy": "C 66%, H 25%"}, {"frequency_cm-1": 1369, "symmetry": "Bg", "relative_intensity": null, "raman_active": true, "kinetic_energy": "C 63%, O 34%", "motion": "stretches C–O symmetrically"}, {"frequency_cm-1": 1372, "symmetry": "Bg", "relative_intensity": null, "raman_active": true, "kinetic_energy": "C 98%", "motion": "stretches C–C antisymmetrically"}, {"frequency_cm-1": 1384, "symmetry": "Au (∥ b)", "relative_intensity": 57, "raman_active": false, "kinetic_energy": "C 73%, O 24%", "motion": "stretches C–O symmetrically"}, {"frequency_cm-1": 1393, "symmetry": "Bu (⊥ b)", "relative_intensity": 24, "raman_active": false, "kinetic_energy": "C 69%, O 25%", "motion": "stretches C–O symmetrically"}, {"frequency_cm-1": 1434, "symmetry": "Au (∥ b)", "relative_intensity": 11, "raman_active": false, "kinetic_energy": "C 87%", "motion": "stretches C–C antisymmetrically"}, {"frequency_cm-1": 1441, "symmetry": "Bu (⊥ b)", "relative_intensity": 29, "raman_active": false, "kinetic_energy": "C 76%", "motion": "stretches C–C"}, {"frequency_cm-1": 1441, "symmetry": "Ag", "relative_intensity": null, "raman_active": true, "kinetic_energy": "C 75%, O 25%", "motion": "stretches C–O"}, {"frequency_cm-1": 1472, "symmetry": "Ag", "relative_intensity": null, "raman_active": true, "kinetic_energy": "C 74%, H 17%", "motion": "stretches C–C"}, {"frequency_cm-1": 1473, "symmetry": "Bg", "relative_intensity": null, "raman_active": true, "kinetic_energy": "C 81%", "motion": "stretches C–C"}, {"frequency_cm-1": 1518, "symmetry": "Bu (⊥ b)", "relative_intensity": 100, "raman_active": false, "kinetic_energy": "C 76%, O 20%", "motion": "stretches C–O antisymmetrically"}, {"frequency_cm-1": 1522, "symmetry": "Bg", "relative_intensity": null, "raman_active": true, "kinetic_energy": "C 74%, O 23%", "motion": "stretches C–O antisymmetrically"}, {"frequency_cm-1": 1525, "symmetry": "Au (∥ b)", "relative_intensity": 14, "raman_active": false, "kinetic_energy": "C 74%, O 25%", "motion": "stretches C–O antisymmetrically"}, {"frequency_cm-1": 1538, "symmetry": "Ag", "relative_intensity": null, "raman_active": true, "kinetic_energy": "C 75%, O 19%", "motion": "stretches C–O antisymmetrically"}, {"frequency_cm-1": 1614, "symmetry": "Au (∥ b)", "relative_intensity": 3, "raman_active": false, "kinetic_energy": "C 87%", "motion": "stretches C–C antisymmetrically"}, {"frequency_cm-1": 1618, "symmetry": "Ag", "relative_intensity": null, "raman_active": true, "kinetic_energy": "C 90%", "motion": "stretches C–C antisymmetrically"}, {"frequency_cm-1": 1622, "symmetry": "Bg", "relative_intensity": null, "raman_active": true, "kinetic_energy": "C 93%", "motion": "stretches C–C antisymmetrically"}, {"frequency_cm-1": 1629, "symmetry": "Bu (⊥ b)", "relative_intensity": 2, "raman_active": false, "kinetic_energy": "C 93%", "motion": "stretches C–C antisymmetrically"}, {"frequency_cm-1": 3175, "symmetry": "Bu (⊥ b)", "relative_intensity": 0, "raman_active": false, "kinetic_energy": "H 92%", "motion": "stretches C–H"}, {"frequency_cm-1": 3175, "symmetry": "Bg", "relative_intensity": null, "raman_active": true, "kinetic_energy": "H 92%", "motion": "stretches C–H"}, {"frequency_cm-1": 3193, "symmetry": "Au (∥ b)", "relative_intensity": 0, "raman_active": false, "kinetic_energy": "H 92%", "motion": "stretches C–H"}, {"frequency_cm-1": 3193, "symmetry": "Ag", "relative_intensity": null, "raman_active": true, "kinetic_energy": "H 92%", "motion": "stretches C–H"}, {"frequency_cm-1": 3215, "symmetry": "Bu (⊥ b)", "relative_intensity": 0, "raman_active": false, "kinetic_energy": "H 92%", "motion": "stretches C–H"}, {"frequency_cm-1": 3220, "symmetry": "Ag", "relative_intensity": null, "raman_active": true, "kinetic_energy": "H 92%", "motion": "stretches C–H"}]}, "structure": {"cell": {"a": 9.13, "b": 18.686, "c": 4.608, "beta": 117.89}, "sites": [["Pb", "4g", 0, 0.2254, 0], ["H", "4i", 0.113, 0, 0.396], ["H", "8j", 0.0911, 0.3847, 0.7246], ["C", "4i", 0.1986, 0, 0.6556], ["C", "4i", 0.4344, 0, 0.3263], ["C", "8j", 0.1305, 0.4361, 0.8449], ["C", "8j", 0.1889, 0.1323, 0.6407], ["C", "8j", 0.2466, 0.4358, 0.1757], ["O", "8j", 0.1202, 0.1274, 0.3308], ["O", "8j", 0.2047, 0.1908, 0.7917]], "relaxed_in": "r²SCAN+rVV10", "starting_structure": "a measured one from the Crystallography Open Database"}, "ground_state": {"method": "r²SCAN+rVV10", "program": "dft", "energy_above_hull_meV_per_atom": 172, "magnetic_order": "none"}, "notes_on_the_results": {"notes": ["The Born charges, as means over directions and each element's atoms, are 3.19 for Pb, 0.13 for H, 0.44 for C and −1.77 for O. A line's dipole needn't follow from the mean Born charges, since their principal values run from −0.83 to 3.32 for C and from −3.38 to −0.51 for O."]}, "run_times": {"this_property": ["r²SCAN+rVV10 finite-difference Γ-point phonons with their ground state (32 atoms, 54 k-points): 7.2 min on 16 vCPUs (Intel Xeon).", "r²SCAN DFPT permittivity and Born charges with their ground state (32 atoms, 54 k-points, further k-points of its own for the field's response): 42 s on 16 vCPUs (Intel Xeon).", "Together these used 2.1 vCPU-hours."]}}